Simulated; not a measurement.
{"formula": "Nb12AuSn3", "space_group": "Pmmm", "property": "electric field gradients and quadrupole couplings", "method": {"name": "r²SCAN", "program": "dft", "known_error": "These runs use the DFT code's usual PAW data, as the ground state did."}, "notes": ["The gradients are for atoms at rest. Vzz is the tensor's principal value of largest size. A coupling is the size of eQVzz/h, for the isotope's tabulated quadrupole moment Q (Stone, IAEA, INDC(NDS)-0833, 2021). A site's number counts its element's sites in the structure's order.", "Spin–orbit coupling is left out, which can move the gradients at and beside Au and Sn. In our tests it moved some heavy elements' by next to nothing, and Bi's in Bi₂Se₃ by over half.", "The gradients are those of the magnetic state, whose order, uneven filling of the orbitals or slight distortion can give a site a gradient or an asymmetry that the structure's symmetry forbids. Where it makes a site's atoms differ, the largest is given. An NQR line leaves out the hyperfine field of that order, which would split it."], "caution": "Some of these results are doubtful; see the notes after them.", "values": {"sites": {"Nb1": {"Vzz_1e21_V_per_m2": -4.38, "asymmetry": 0.73, "isotope": "93Nb", "quadrupole_coupling_size_MHz": 33.9, "highest_NQR_line_MHz": 5.39}, "Nb2": {"Vzz_1e21_V_per_m2": 6.79, "asymmetry": 0.02, "isotope": "93Nb", "quadrupole_coupling_size_MHz": 52.5, "highest_NQR_line_MHz": 8.76}, "Nb3": {"Vzz_1e21_V_per_m2": 10.7, "asymmetry": 0.13, "isotope": "93Nb", "quadrupole_coupling_size_MHz": 82.7, "highest_NQR_line_MHz": 13.8}, "Nb4": {"Vzz_1e21_V_per_m2": 2.4, "asymmetry": 0.16, "isotope": "93Nb", "quadrupole_coupling_size_MHz": 18.6, "highest_NQR_line_MHz": 3.09}, "Nb5": {"Vzz_1e21_V_per_m2": 6.62, "asymmetry": 0.06, "isotope": "93Nb", "quadrupole_coupling_size_MHz": 51.2, "highest_NQR_line_MHz": 8.53}, "Au": {"Vzz_1e21_V_per_m2": 5.09, "asymmetry": 0.14, "Vzz_axis": "along c", "isotope": "197Au", "quadrupole_coupling_size_MHz": 67.3, "highest_NQR_line_MHz": 33.8}, "Sn1": {"Vzz_1e21_V_per_m2": -1.12, "asymmetry": 0.85}, "Sn2": {"Vzz_1e21_V_per_m2": -0.51, "asymmetry": 0.74}}}, "structure": {"cell": {"a": 5.264, "b": 5.293, "c": 10.573}, "sites": [["Nb", "2m", 0, 0.2554, 0], ["Nb", "2n", 0, 0.2445, 0.5], ["Nb", "2s", 0.5, 0, 0.1186], ["Nb", "2s", 0.5, 0, 0.3708], ["Nb", "4x", 0.2491, 0.5, 0.2469], ["Au", "1f", 0.5, 0.5, 0], ["Sn", "1h", 0.5, 0.5, 0.5], ["Sn", "2q", 0, 0, 0.2503]], "relaxed_in": "r²SCAN", "starting_structure": "a calculated one from the Alexandria database"}, "ground_state": {"method": "r²SCAN", "program": "dft", "energy_above_hull_meV_per_atom": 12, "magnetic_order": "ferromagnetic", "kind_of_order_is_decided_in_this_method": false}, "notes_on_the_results": {"notes": ["By Löwdin's projections in the DFT code, Au's d orbitals hold 9.38 electrons, and dxy + dx²−y² − (dxz + dyz)/2 − dz² is 0.00, with z along the axis of Vzz. These counts move charge from anions to cations, so they compare only between sites with like neighbours, and to about 0.03 electron. A positive imbalance makes Vzz more positive, but uneven p orbitals, which aren't counted, often outweigh it.", "The gradient at Au is less sure than the known error says. Those of linear gold(I) were 11 to 38% too small, and those of square-planar gold(III) up to 1.9 mm/s off, most of all where the measured one is near zero.", "At Nb1, Nb2, Nb3, Nb4, Nb5, Sn1 and Sn2, a coarser mesh of k-points may change the gradient by up to a quarter, or by 0.04 × 10²¹ V/m² where it is small.", "Where the asymmetry is near 1, Vzz's sign and axis say little.", "The remaining notes are on the crystal's structure and ground state.", "The magnetic order is undecided, since the lowest states are too close to rank with confidence. DFT often gives a metal weak moments that the real one lacks, so this one's may not be real."]}, "run_times": {"this_property": ["r²SCAN single point with electric field gradients (16 atoms, 648 k-points, spin-polarised): 2.7 min on 16 vCPUs (Intel Xeon).", "r²SCAN single point with electric field gradients on a coarser k-mesh as a check (16 atoms, 294 k-points, spin-polarised): 84 s on 16 vCPUs (Intel Xeon).", "r²SCAN single point (16 atoms, 294 k-points, spin-polarised): 46 s on 16 vCPUs (AMD EPYC).", "Together these used 78 vCPU-minutes."]}}